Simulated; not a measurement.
{"formula": "La3As2O7Br", "space_group": "P4_2/mnm", "property": "phonon spectrum", "method": {"name": "harmonic phonons by finite displacements in r²SCAN", "program": "Our DFT code for the forces and phonopy 4.13 for the interpolation, with our own scripts for the force constants and sums", "known_error": "In our tests of r²SCAN, 11 of 136 crystals with a measured structure had an imaginary mode, and in 7 crystals whose lowest mode was at 20i to 73i cm⁻¹, VASP's lay within 9 cm⁻¹ of it."}, "notes": ["The force constants are from frozen waves at 6 distinct wavevectors, on a superlattice that is at least 11 Å across.", "The LO–TO splitting is from Born charges and ε∞ found by perturbation theory in our DFT code with r²SCAN.", "The zone's boundary is listed only where a wave doubles the cell.", "The dispersion's lines are in the reciprocal axes of the conventional cell, and run from Γ up to the wave that doubles the primitive cell. A point with * is interpolated, which is least sure for the lowest branches, and can make a real mode imaginary. At ζ = 0 the longitudinal modes have their shift for that direction. Only the lowest and the highest modes are listed, and … stands for the rest.", "A negative frequency is an imaginary one.", "The remaining notes are on the crystal's structure and ground state.", "The gap in r²SCAN is typically 20 to 30% too narrow, by our tests."], "caution": "Some of these results are doubtful; see the notes after them.", "values": {"has_imaginary_modes": true, "most_imaginary_frequency_cm-1": -45, "most_imaginary_at": "Γ", "highest_frequency_cm-1": 791, "optical_frequencies_at_gamma_cm-1": [-45, -30, 24, 24, 36, 45, 59, 59, 61, 66, 69, 75, 75, 76, 76, 76, 76, 78, 81, 81, 84, 86, 88, 88, 89, 90, 91, 93, 94, 99, 99, 107, 107, 111, 121, 122, 122, 122, 122, 125, 128, 131, 132, 132, 132, 132, 140, 140, 141, 145, 145, 146, 146, 148, 150, 150, 150, 151, 152, 152, 154, 154, 161, 161, 163, 167, 169, 172, 176, 176, 176, 180, 180, 184, 188, 193, 193, 193, 197, 202, 202, 204, 213, 214, 220, 220, 220, 225, 227, 229, 268, 268, 294, 308, 308, 325, 325, 326, 326, 357, 357, 364, 366, 368, 369, 369, 369, 370, 372, 372, 377, 377, 379, 393, 410, 410, 413, 427, 427, 433, 448, 504, 504, 506, 507, 507, 507, 527, 535, 574, 577, 577, 579, 579, 581, 581, 583, 597, 604, 628, 628, 660, 682, 682, 724, 736, 748, 754, 754, 768, 771, 771, 791], "frequencies_at_zone_boundary_cm-1": {"X": [-40, -40, 22, 22, 31, 31, 37, 37, 45, 45, 60, 60, 66, 66, 66, 66, 73, 73, 80, 80, 80, 80, 82, 82, 88, 88, 92, 92, 92, 92, 93, 93, 104, 104, 108, 108, 113, 113, 123, 123, 124, 124, 128, 128, 133, 133, 135, 135, 137, 137, 138, 138, 141, 141, 143, 143, 148, 148, 152, 152, 153, 153, 154, 154, 159, 159, 162, 162, 166, 166, 169, 169, 173, 173, 183, 183, 187, 187, 195, 195, 198, 198, 200, 200, 209, 209, 216, 216, 223, 223, 228, 228, 268, 268, 282, 282, 308, 308, 325, 325, 326, 326, 362, 362, 365, 365, 366, 366, 367, 367, 375, 375, 375, 375, 376, 376, 400, 400, 418, 418, 435, 435, 448, 448, 504, 504, 505, 505, 507, 507, 531, 531, 575, 575, 578, 578, 581, 581, 583, 583, 600, 600, 640, 640, 684, 684, 714, 714, 736, 736, 759, 759, 766, 766, 786, 786], "M": [-39, -39, 16, 16, 28, 28, 39, 39, 54, 54, 55, 55, 69, 69, 73, 73, 75, 75, 75, 75, 77, 77, 81, 81, 82, 82, 91, 91, 96, 96, 96, 96, 103, 103, 114, 114, 117, 117, 119, 119, 123, 123, 130, 130, 130, 130, 136, 136, 138, 138, 139, 139, 141, 141, 145, 145, 146, 146, 149, 149, 151, 151, 154, 154, 156, 156, 163, 163, 167, 167, 167, 167, 169, 169, 183, 183, 185, 185, 198, 198, 200, 200, 204, 204, 205, 205, 216, 216, 223, 223, 228, 228, 272, 272, 287, 287, 308, 308, 325, 325, 326, 326, 355, 355, 364, 364, 370, 370, 372, 372, 372, 372, 373, 373, 377, 377, 401, 401, 404, 404, 440, 440, 451, 451, 502, 502, 507, 507, 508, 508, 532, 532, 576, 576, 577, 577, 581, 581, 582, 582, 600, 600, 633, 633, 704, 704, 705, 705, 739, 739, 744, 744, 776, 776, 784, 784], "A": [51, 51, 55, 55, 56, 56, 59, 59, 60, 60, 61, 61, 67, 67, 67, 67, 71, 71, 76, 76, 82, 82, 85, 85, 96, 96, 96, 96, 99, 99, 105, 105, 110, 110, 114, 114, 115, 115, 115, 115, 126, 126, 128, 128, 136, 136, 138, 138, 142, 142, 146, 146, 147, 147, 149, 149, 154, 154, 157, 157, 158, 158, 163, 163, 164, 164, 169, 169, 174, 174, 175, 175, 190, 190, 199, 199, 201, 201, 202, 202, 204, 204, 213, 213, 214, 214, 215, 215, 225, 225, 240, 240, 255, 255, 256, 256, 331, 331, 339, 339, 345, 345, 350, 350, 358, 358, 358, 358, 363, 363, 370, 370, 388, 388, 391, 391, 419, 419, 430, 430, 434, 434, 451, 451, 472, 472, 484, 484, 494, 494, 498, 498, 589, 589, 592, 592, 592, 592, 597, 597, 641, 641, 642, 642, 683, 683, 692, 692, 734, 734, 758, 758, 759, 759, 780, 780], "Z": [51, 51, 52, 52, 58, 58, 60, 60, 61, 61, 63, 63, 64, 64, 71, 71, 76, 76, 81, 81, 83, 83, 88, 88, 89, 89, 100, 100, 100, 100, 104, 104, 104, 104, 111, 111, 115, 115, 121, 121, 121, 121, 126, 126, 127, 127, 134, 134, 138, 138, 141, 141, 148, 148, 152, 152, 152, 152, 159, 159, 163, 163, 165, 165, 169, 169, 170, 170, 171, 171, 185, 185, 189, 189, 193, 193, 194, 194, 207, 207, 208, 208, 210, 210, 210, 210, 216, 216, 231, 231, 232, 232, 249, 249, 266, 266, 332, 332, 338, 338, 346, 346, 348, 348, 355, 355, 358, 358, 367, 367, 369, 369, 382, 382, 395, 395, 418, 418, 433, 433, 440, 440, 443, 443, 474, 474, 482, 482, 491, 491, 501, 501, 590, 590, 592, 592, 594, 594, 595, 595, 641, 641, 642, 642, 682, 682, 695, 695, 734, 734, 758, 758, 760, 760, 778, 778], "R": [54, 54, 56, 56, 57, 57, 59, 59, 59, 59, 63, 63, 65, 65, 66, 66, 73, 73, 77, 77, 86, 86, 87, 87, 90, 90, 97, 97, 99, 99, 102, 102, 106, 106, 115, 115, 118, 118, 121, 121, 127, 127, 128, 128, 131, 131, 135, 135, 136, 136, 138, 138, 150, 150, 152, 152, 157, 157, 157, 157, 158, 158, 164, 164, 167, 167, 169, 169, 171, 171, 180, 180, 191, 191, 195, 195, 200, 200, 203, 203, 206, 206, 208, 208, 214, 214, 215, 215, 231, 231, 233, 233, 256, 256, 258, 258, 335, 335, 335, 335, 347, 347, 347, 347, 357, 357, 358, 358, 366, 366, 368, 368, 389, 389, 390, 390, 423, 423, 424, 424, 443, 443, 445, 445, 477, 477, 478, 478, 496, 496, 498, 498, 590, 590, 590, 590, 594, 594, 595, 595, 640, 640, 642, 642, 684, 684, 692, 692, 734, 734, 758, 758, 760, 760, 779, 779]}, "dispersion_cm-1": {"(ζ, 0, 0)": {"ζ = 0": [-45, -30, 0, 0, 0, 24, 24, 36, 45, 59, 59, 61, 66, 69, 75, 75, 76, 76, 76, 78, "…", 758, 768, 771, 772, 791], "ζ = 1/4*": [-43, -35, 9, 16, 25, 28, 29, 39, 41, 53, 56, 65, 66, 69, 69, "…", 758, 762, 771, 779, 790], "ζ = 1/2": [-40, -40, 22, 22, 31, 31, 37, 37, 45, 45, 60, 60, 66, 66, 66, 66, 73, 73, 80, 80, 80, 80, 83, 83, 88, 88, 92, 92, 92, 92, "…", 714, 714, 736, 736, 759, 759, 766, 766, 786, 786]}, "(ζ, ζ, 0)": {"ζ = 0": [-45, -30, 0, 0, 0, 24, 24, 36, 45, 59, 59, 61, 66, 69, 75, 75, 76, 76, 76, 78, "…", 758, 768, 771, 772, 791], "ζ = 1/4*": [-42, -36, 9, 16, 26, 36, 37, 38, 43, 45, 58, 64, 67, 67, 68, "…", 755, 767, 774, 780, 789], "ζ = 1/2": [-39, -39, 16, 16, 28, 28, 39, 39, 54, 54, 55, 55, 69, 69, 73, 73, 75, 75, 75, 75, 77, 77, 81, 81, 82, 82, 91, 91, 96, 96, "…", 705, 705, 739, 739, 744, 744, 776, 776, 784, 784]}, "(0, 0, ζ)": {"ζ = 0": [-30, 0, 0, 0, 24, 24, 36, 45, 49, 59, 59, 61, 66, 69, 75, 75, 76, 76, 76, 76, 78, 81, 81, "…", 748, 754, 754, 768, 771, 771, 791], "ζ = 1/4*": [33, 33, 42, 42, 47, 48, 56, 56, 57, 58, 58, 60, 65, 67, 68, 74, 74, 74, 83, 85, 85, "…", 744, 754, 754, 767, 767, 768, 788], "ζ = 1/2": [51, 51, 52, 52, 58, 58, 60, 60, 61, 61, 63, 63, 64, 64, 71, 71, 76, 76, 81, 81, 83, 83, 88, 88, 89, 89, 100, 100, 100, 100, 104, 104, "…", 695, 695, 734, 734, 758, 758, 760, 760, 778, 778]}}, "density_of_states": {"bin_width_cm-1": 40, "percent_of_modes": [2, 11, 12, 15, 11, 8, 2, 0, 5, 8, 4, 1, 4, 1, 5, 2, 1, 2, 3, 2], "percent_imaginary": 0.3}, "mean_frequency_cm-1": null, "zero_point_energy_meV_per_atom": null, "vibrational_entropy_J_per_K_mol_atoms": null, "isochoric_heat_capacity_J_per_K_mol_atoms": null}, "structure": {"cell": {"a": 13.087, "c": 5.601}, "sites": [["La", "4f", 0.239, 0.239, 0], ["La", "8i", 0.0459, 0.6375, 0], ["As", "8i", 0.2867, 0.5288, 0], ["O", "4d", 0, 0.5, 0.25], ["O", "8i", 0.207, 0.4205, 0], ["O", "16k", 0.0931, 0.2806, 0.2645], ["Br", "4g", 0.1467, 0.8533, 0]], "relaxed_in": "r²SCAN", "starting_structure": "a calculated one from the Materials Project"}, "ground_state": {"method": "r²SCAN", "program": "our DFT code", "energy_above_hull_meV_per_atom": 0, "magnetic_order": "none"}, "notes_on_the_results": {"notes": ["There are imaginary modes at 3 of the 6 wavevectors that were calculated. The lowest calculated mode is 45i cm⁻¹ at Γ. It has 40% of its kinetic energy on La, 31% on O and 25% on Br, and moves the atoms mostly along c. O moves furthest. So the crystal would distort at 0 K, unless zero-point motion prevents it. Heat can make such a structure stable, which harmonic phonons can't show.", "The optical frequencies at Γ are without the shift of the longitudinal modes, which takes none above the highest.", "The sums over the modes don't count as values, since they need every mode to be real. With every imaginary mode, which is 0.3% of all, taken as a real one of the same size, the sums over the zone give a mean frequency of 280 cm⁻¹, a zero-point energy of 52.1 meV per atom, and at 298 K an entropy of 27.4 and a heat capacity of 20.7 J/(K·mol of atoms). The lowest gap in the spectrum runs from 294 to 308 cm⁻¹."]}, "run_times": {"this_property": ["Our DFT code, r²SCAN single point (52 atoms, 16 k-points): 86 s on 4 vCPUs (Intel Xeon).", "Our DFT code, r²SCAN single point, 102 runs: from 24 s (52 atoms, 16 k-points) to 3.5 min (104 atoms, 8 k-points) on 16 vCPUs, summing to 2.3 h.", "Our DFT code, r²SCAN DFPT permittivity and Born charges with their ground state (52 atoms, 12 k-points, further k-points of its own for the field's response): 81 s on 16 vCPUs (Intel Xeon).", "phonopy, phonon spectrum and thermal properties from given force constants (52 atoms): 15 s on 4 vCPUs (Intel Xeon).", "phonopy, phonon density of states from given force constants (52 atoms): 5 s on 4 vCPUs (Intel Xeon).", "phonopy, phonon dispersion from given force constants (52 atoms): 4 s on 4 vCPUs (Intel Xeon).", "Together these used 38 vCPU-hours."]}}